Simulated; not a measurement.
{"formula": "SrMg2AuGa", "space_group": "I4mm", "property": "Mössbauer parameters", "of": {"nucleus": "197Au"}, "method": {"name": "r²SCAN", "program": "dft", "known_error": "Those of linear gold(I) were 11 to 38% too small, and those of square-planar gold(III) up to 1.9 mm/s off, most of all where the measured one is near zero."}, "notes": ["Spin–orbit coupling is left out, which can move the gradients at and beside Au. In our tests it moved some heavy elements' by next to nothing, and Bi's in Bi₂Se₃ by over half.", "The line was fitted to shifts from −1.47 to +2.45 mm/s, so one outside that range may be further off."], "structure": {"cell": {"a": 4.468, "c": 11.962}, "sites": [["Sr", "2a", 0, 0, 0], ["Mg", "4b", 0, 0.5, 0.2496], ["Au", "2a", 0, 0, 0.6117], ["Ga", "2a", 0, 0, 0.3947]], "relaxed_in": "r²SCAN", "starting_structure": "a calculated one from the Open Quantum Materials Database"}, "values": {"sites": {"Au": {"isomer_shift_mm_per_s": null, "quadrupole_splitting_mm_per_s": -1.68, "Vzz_1e21_V_per_m2": -15.8, "asymmetry": 0, "Vzz_axis": "along c (towards a neighbouring Ga)"}}}, "ground_state": {"method": "r²SCAN", "program": "dft", "energy_above_hull_meV_per_atom": 45, "magnetic_order": "none"}, "notes_on_the_results": {"notes": ["The parameters are for atoms at rest. Velocities are for the γ ray of 77.3 keV. The splitting has the sign of eQVzz, for the ground level's tabulated quadrupole moment Q of +547 mb (Stone, IAEA, INDC(NDS)-0833, 2021).", "At Au the isomer shift comes out as +5.67 mm/s.", "By Löwdin's projections in the DFT code, Au's d orbitals hold 9.74 electrons, and dxy + dx²−y² − (dxz + dyz)/2 − dz² is +0.04, with z along the axis of Vzz. These counts move charge from anions to cations, so they compare only between sites with like neighbours, and to about 0.03 electron. A positive imbalance makes Vzz more positive, but uneven p orbitals, which aren't counted, often outweigh it.", "The isomer shift is against a source in Pt, from the density at the nucleus by a straight line that is fitted to the measured shifts of 12 sites. It misses those by nearly a fifth of their range, so the shift isn't given as a value."]}, "run_times": {"this_property": ["r²SCAN single point with electric field gradients (5 atoms, 3,888 k-points): 2.1 min on 4 vCPUs (Intel Xeon).", "r²SCAN single point with electric field gradients on a coarser k-mesh as a check (5 atoms, 1,600 k-points): 17 s on 4 vCPUs (Intel Xeon).", "r²SCAN single point (5 atoms, 864 k-points): 23 s on 4 vCPUs (AMD EPYC).", "Together these used 11 vCPU-minutes."]}}